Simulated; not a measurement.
{"formula": "CaGeO3", "space_group": "P-1", "property": "point defect", "of": {"defect": "Ca vacancy", "site": ["Ca", "2i", 0.2821, 0.8932, 0.8681]}, "method": {"name": "r²SCAN supercell at one k-point, searched from several starting structures in PBEsol, corrected for its size, and set against HSE06's band edges", "program": "VASP 6.6.1, with our DFT code for the band edges and the permittivity, and pydefect 0.10.1 for the correction"}, "notes": ["Only the nearest neighbours are listed, so longer bonds may be left out.", "The remaining notes are on the crystal's structure and ground state.", "A crystal with this formula and space group has been made, but this one began from another, predicted structure, and needn't have the same arrangement of atoms.", "The gap in r²SCAN is typically 20 to 30% too narrow, by our tests."], "caution": "Some of these results are doubtful; see the notes after them.", "values": {"stable_charges": null, "transition_levels": null, "formation_energy_with_fermi_level_at_valence_band_top_eV": null, "formation_energy_with_fermi_level_in_mid_gap_eV": null}, "structure": {"cell": {"a": 6.835, "b": 6.846, "c": 9.399, "alpha": 84.84, "beta": 70.65, "gamma": 77.32}, "sites": [["Ca", "2i", 0.0652, 0.4325, 0.1678], ["Ca", "2i", 0.2436, 0.2746, 0.4924], ["Ca", "2i", 0.2821, 0.8932, 0.8681], ["Ge", "2i", 0.1505, 0.9091, 0.2162], ["Ge", "2i", 0.2781, 0.7748, 0.4965], ["Ge", "2i", 0.4786, 0.4427, 0.8093], ["O", "2i", 0.0288, 0.2451, 0.7408], ["O", "2i", 0.0905, 0.1015, 0.0964], ["O", "2i", 0.0947, 0.6247, 0.5651], ["O", "2i", 0.1984, 0.9793, 0.3776], ["O", "2i", 0.2246, 0.5455, 0.9171], ["O", "2i", 0.3617, 0.8837, 0.6165], ["O", "2i", 0.3737, 0.3717, 0.2286], ["O", "2i", 0.4096, 0.7788, 0.104], ["O", "2i", 0.4803, 0.358, 0.634]], "relaxed_in": "r²SCAN", "starting_structure": "a calculated one from the Alexandria database"}, "ground_state": {"method": "r²SCAN", "program": "our DFT code", "energy_above_hull_meV_per_atom": 21, "magnetic_order": "none"}, "notes_on_the_results": {"notes": ["Charges from +2 to −2 were calculated, in a supercell of 90 atoms whose images lie 10.7 Å apart. There, at one mean-value k-point, away from Γ, VASP relaxed 47 defect structures with PBEsol, and then, with r²SCAN, the best at each charge that the defect held. A relaxation stops, often at its first step in the second functional, once it is predicted to gain under 4 meV more in the first or 8 meV in the second, and that gain is counted. One that runs out of steps may have up to 50 meV left. The size correction (after Kumagai and Oba) uses a static permittivity of 8.3 to 14.5 by axis. Of three sites it is on the one that is lowest at a charge of −2, by 0.79 and 1.13 eV in PBEsol. Its other charges were started only there, and on another site its levels may differ.", "The band edges are HSE06's, by our DFT code, 5.2 eV apart. Aligned by the mean electrostatic potential, HSE06's valence-band top lies 0.78 eV below r²SCAN's, and its conduction-band bottom 0.32 eV above r²SCAN's, whose gap is 4.13 eV with the supercell's settings. Unless it is said below, a deep level stays put while those edges move, so its depth changes by that edge's shift.", "The defect's levels aren't settled, since at a charge of +2 the whole cell rearranged. Started from the same rearrangement, the perfect supercell gains nothing that matters in PBEsol, so the rearrangement is the defect's own, and reaches too far for this cell.", "The study goes on without counting those runs of the defect, so none of the numbers below is settled. As the Fermi level rises through the gap, the defect's charge goes from 0 to −1, then −2. (0/−1) isn't settled: it comes out 0.88 eV above the valence-band top and 4.35 eV below the conduction-band bottom, but would move towards the trapped hole's level by as much as that one is too deep. The crossing (0/−2) doesn't depend on that, and lies 1.59 eV above the valence-band top. (−1/−2) lies 2.31 eV above the valence-band top and 2.91 eV below the conduction-band bottom: its hole traps itself on a single O (one with 2 Ca and 1 Ge neighbours). That comes from the closed shell's own orbital, counted from the band edge, which avoids the self-interaction that spreads such a carrier. This level moves with that edge, so HSE06's shift is no part of its depth.", "At a charge of −2, its 6 nearest O (at first 2.25 to 2.64 Å away) move about 0.2 Å outwards. At a charge of 0, one O atom nearby moves 1.3 Å, and then has 2 Ge at 1.78 to 1.85 Å and 1 Ca at 2.48 Å, while one other O atom moves 1.3 Å, and two O have formed a bond of 1.50 Å. At a charge of −1 the defect has the trapped hole. 76% of its orbital is on one O, with 13% on another O nearby. The first O's bond to Ge, of 1.71 Å, lengthens by 0.08 Å, and its 2 bonds to Ca, of 2.45 to 2.64 Å, lengthen by 0.12 Å.", "Formation energy, not settled: 2.28 eV with the Fermi level in mid-gap (4.32 eV at the valence-band top and −2.94 eV at the conduction-band bottom), under the conditions of growth that favour the defect most, with a chemical potential, counted from the element at 0 K, of −5.89 eV for Ca, in equilibrium with O₂ gas at 1000 K and 1 bar, solid CaGe₂O₅ from the Materials Project and solid Ca₂GeO₄ from the Materials Project. Under the conditions that favour it least, it costs 1.72 eV more. Where the energy is below zero, the defect would form until it had moved the Fermi level. These energies put the crystal 12 meV per atom above its competing phases of other formulas, which is within the functional's error, so it is taken as level with them, which narrows the chemical potentials' range or fixes them.", "At a charge of −1 the defect can capture an electron from the conduction-band bottom, which frees 2.91 eV. Its luminescence isn't settled, since its levels aren't, so these numbers are only for information. The atoms then move, by 2.7 amu^½ Å in mass-weighted distance, and give 1.22 eV to phonons, so the emission peaks at 1.69 eV. Of that relaxation, 0.38 eV is the correction for the cell's size, mostly for the ions' polarisation beyond it. The motion and its forces are only those within the cell. By the forces that set off that motion, the phonons' mean energy is 64 meV, and so the Huang–Rhys factor is 19. That makes the band 0.66 eV wide at half its height in the cold, and 0.72 eV at 300 K. The two states' parabolas cross 0.59 eV up, which is the classical barrier to capture without light. Any error in HSE06's gap passes into these energies.", "At a charge of +2, +1, 0 and −2 at least one starting structure didn't settle, or rearranged the whole cell, and is left out. At a charge of 0 or above, the vacancy's holes can bond the anions around it in many ways. So further starting structures brought those anions together, or moved one towards the empty site. The most promising new structures, if any, were also relaxed in r²SCAN, and count where it finds them clearly lower. A still lower one isn't ruled out. At a charge of +2, r²SCAN's own state would be stable. It is left out, since this method can't put a further hole's energy on the same footing as the trapped first one's, so the defect may well turn positive.", "These further numbers aren't settled. A state at a charge of +2 isn't counted, since this method can't put a further, loosely held hole on the same footing as the trapped first one. A state at a charge of +2 isn't counted, since the whole cell rearranged. If they are counted, then by r²SCAN's own states, at +2, +1, 0, −1 and −2, without the trapped one, (+2/0) lies 0.49 eV above the valence-band top, and the uncounted state at a charge of +2 misses being stable by 0.59 eV.", "The remaining notes are on the crystal's structure and ground state.", "The crystal lies 21 meV per atom above another structure of this formula, one from the Materials Project in space group I4_1/a."], "on_the_method": {"known_error": "This sort of defect wasn't checked systematically, but donors' levels deeper than 0.1 eV were 0.4 eV from measured ones on average, and anion vacancies' 0.6 eV; formation energies were 0.5 eV off for Schottky and Frenkel pairs, nearly all in halides, and a like calculation of neutral oxygen vacancies was 0.8 eV off."}}, "run_times": {"this_property": ["Our DFT code, r²SCAN single point (30 atoms, 24 k-points): 34 s on 4 vCPUs (Intel Xeon).", "Our DFT code, HSE06 single point with band energies (30 atoms, 18 k-points, bands at 3 k-points): 4.2 min on 16 vCPUs (Intel Xeon).", "Our DFT code, r²SCAN single point with band energies (30 atoms, 60 k-points, bands at 4 k-points): 9 s on 16 vCPUs (AMD EPYC).", "Our DFT code, r²SCAN DFPT Γ-point phonons, permittivity and Born charges with their ground state (30 atoms, 24 k-points, further k-points of its own for the field's response): 79 s on 16 vCPUs (AMD EPYC).", "pydefect, finite-size charge corrections, 37 runs: 2 to 6 s each on 4 vCPUs, summing to 1.9 min.", "Its runs, timed or not, include those on the perfect crystal, and any on an element, but not those behind its hull of competing phases."]}}